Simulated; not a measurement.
{"property": "binding of a point defect to a dislocation", "host": "Si", "host_structure": "diamond-cubic", "dislocation": "90° Shockley partial", "burgers_vector": "1/6⟨112⟩, 2.22 Å long", "line": "⟨110⟩", "glide_plane": "{111}", "form": "glide set, with the double-period reconstruction", "defect": "interstitial Fe", "series": ["Interstitials at the 90° Shockley partial (double period) in Si, by defect", "Interstitial Fe at the dislocations of Si, by dislocation", "Interstitial Fe at the 90° Shockley partial (double period) in diamond-cubic elements, by host"], "definition": "The defect's energy in the perfect crystal less that at its best place found at the core, each over the same cell without it, so that a positive value means attraction. The defect is defined by the atoms added and removed, and may take any shape. The main value has the Fermi level at the middle of each method's own gap, and on each side the charge that HSE06 makes stable there, among those found. The cores' own bands keep their filling.", "cell": "A periodic cell of 576 atoms, 15.4 Å long along the line, has two straight dislocations of opposite sign, joined by a ribbon of intrinsic stacking fault. Each lies 19 Å from the nearest other, and the cell was strained to cancel its mean stress, except along the line. One dislocation takes the defect.", "method": "Plane-wave PAW DFT in our DFT code, at 0 K, with no vibrations or spin–orbit coupling. Every run has a cutoff of 330 eV (the middle of its fade, and below the program's default for many elements) and Gaussian smearing of 0.01 eV. r²SCAN relaxed the structures, at its own lattice. The values in HSE06 and a dielectric-dependent r²SCAN hybrid (8.5% exact exchange, which is 1/ε∞ in r²SCAN) are single points on those. Each supercell's energy follows our DFT code's search for lower electronic states, magnetic ones included. The reference is a perfect supercell of 576 atoms with the same length along the line. Forces are under 0.02 eV/Å, at the k-point (¼, ¼, ¼). Charged cells have Kumagai and Oba's correction, with r²SCAN's static permittivity (a mean of 11.7), and the two cells are aligned by the potential at the atoms farthest from the cores. A charge counts only where our own test finds its carriers bound to the defect, and not spread through the cell or along a core. A carrier that only a hybrid's own relaxation would trap is missed.", "search": "At the core the learned potential PET-OMat made 96 relaxations, from unlike hollows and other places and from random leaps. At each charge of the main search another learned potential relaxed 76 starts. In 184 more in all, the interstitial had changed places with a near atom. DFT relaxed 23 structures: the lowest of those, and at other charges its own lowest. The perfect crystal was searched likewise, with 5 in DFT.", "known_errors": "This kind of calculation missed its small check against measurements. In Si, r²SCAN binds neutral O 44% and neutral B 90% more strongly than measured, and neutral Au 53% more weakly, though measurements average over sites. A weaker check of sites, mostly against images of nitride alloys, passed with 9 of 10: in eight cases in GaN, AlN and diamond (four from one experiment) r²SCAN puts the solute on the observed side of the core, as its size alone would, and in GaN it picks the dislocation that gathers more Al, but not the one that gathers more Mg. Binding energies in other hosts, and the charge levels, are unchecked. In 15 repeats, a cell with 1.8 times the atoms changed r²SCAN's binding by 0.025 eV (3%) on average, and by up to 0.08 eV (20%) for a charged dopant in GaAs. In 5, a longer line changed it by 0.016 eV (1%) on average. In 29 random cases, two searches from different seeds, one twice as wide and neither with exchanges of atoms, gave main values within 0.05 eV in 25. For a vacancy and an interstitial in SiC they differed by 0.6 and 0.7 eV (19 and 66%). In 6 cases the energy at some charge differed by over 0.1 eV, so the other charges and the levels are less sure. On 67 bindings in 14 semiconductors, r²SCAN in VASP differed by 0.024 eV (2%) on average, and at most by 0.18 eV (43%), for Cu in InP. That leaves out five in which VASP ended in another spin state, and those in which it gave no value. In 58 tests of r²SCAN, PBEsol and RPBE on small cells, these settings gave forces within 0.5% of those at 600 eV with the default cores.", "charge": {"at_the_core": 1, "in_the_perfect_crystal": 1}, "binding_energy_eV": {"r²SCAN": 0.2, "HSE06": 0.16, "dielectric-dependent r²SCAN hybrid": 0.18}, "agreement": "All find attraction. They span 0.04 eV, or 22% of their mean size.", "by_charge": {"+2": {"r²SCAN at the core": "leaves holes in a band", "r²SCAN in the perfect crystal": "leaves holes in a band"}, "+1": {"r²SCAN at the core": "10 Si at 2.36–2.86 Å, 3.0 μB", "r²SCAN in the perfect crystal": "10 Si at 2.41–2.80 Å, 3.0 μB", "binding_eV": {"r²SCAN": 0.2, "HSE06": 0.16}}, "0": {"r²SCAN at the core": "6 Si at 2.24–2.48 Å, 2.0 μB", "r²SCAN in the perfect crystal": "10 Si at 2.39–2.73 Å, 2.0 μB", "binding_eV": {"r²SCAN": 0.22, "HSE06": 0.18}}, "−1": {"r²SCAN at the core": "8 Si at 2.25–2.56 Å, 1.0 μB, but not stable while the clean core is neutral, so the core itself may hold these carriers", "r²SCAN in the perfect crystal": "not calculated"}, "−2": {"r²SCAN at the core": "leaves electrons in a band", "r²SCAN in the perfect crystal": "not calculated"}}, "charge_levels": {"about": "Transitions between the charges that count, in eV above the perfect crystal's valence edge, so with no shallow, hydrogen-like ones. HSE06 has only the charges that r²SCAN makes stable in or near its gap, at the core or in the crystal. The core's are given only within the window in which the clean core stays neutral, as judged by the clean array's bands and by opening a bond to trap two carriers.", "r²SCAN": {"crystal's_gap": 0.77, "in_the_perfect_crystal": {"+1/0": 0.15}, "window": [0.07, 0.59], "at_the_core": {"+1/0": 0.12}, "binding_eV_with_the_Fermi_level_at_the_window's_ends": [0.2, 0.22]}, "HSE06": {"crystal's_gap": 1.15, "in_the_perfect_crystal": {"+1/0": 0.75}, "window": [0.09, 0.97], "at_the_core": {"+1/0": 0.73}, "binding_eV_with_the_Fermi_level_at_the_window's_ends": [0.16, 0.18]}}, "by_place": {"about": "r²SCAN's binding at each unlike place that it relaxed, with the charge 0 there and in the perfect crystal.", "columns": ["x from the core's middle (Å)", "y", "the clean site's volume (% over the crystal's)", "nearest atoms", "binding (eV)"], "rows": [[3.2, 1.6, 3.2, "6 Si at 2.24–2.48 Å", 0.22], [1.0, -1.5, -1.3, "8 Si at 2.23–2.58 Å", 0.09], [2.2, -4.3, -3.6, "10 Si at 2.34–2.81 Å", 0.09], [-1.0, 1.3, 3.7, "8 Si at 2.34–2.90 Å", 0.04], [1.2, 1.4, 3.2, "5 Si at 2.21–2.49 Å", -0.13], [1.5, 0.9, 0.8, "7 Si at 2.26–2.73 Å", -0.16]]}, "structures_in_r²SCAN": {"about": "Of the main states. Atoms are given in Å from the guest, with z along the line, and at the core y normal to {111}. The crystal's nearest neighbours are 2.36 Å apart. An interstitial's clean site is the six nearest atoms of the clean cell. A Löwdin charge depends on its basis, and suits only a comparison of the two places.", "clean_core": {"period_ang": 7.7, "in_7.70_ang_of_line": {"rings_of_3_4_5_or_7_atoms": {"5": 4, "7": 8}, "atoms_without_their_four_usual_neighbours": {}}, "shortest_and_longest_bonds_ang": {"Si–Si": [2.31, 2.46]}, "least_and_greatest_bond_angle_deg": [94, 134]}, "at_the_core": {"ang_from_the_core's_middle": 4.8, "side": "the extra half-plane's (compressed)", "clean_site's_Voronoi_volume_percent_over_the_crystal's": -3.6, "electron's_potential_energy_at_the_clean_site_over_the_far_atoms'_eV": 0.17, "nearest_atoms": "10 Si at 2.36–2.86 Å", "host_atoms_that_moved_over_0.3_bonds": 0, "Lowdin_charge_e": 0.76, "moment_added_to_the_cell_muB": 3.0, "guest's_Hirshfeld_moment_muB": 2.42, "charge_correction_eV": 0.06, "atoms": ["Fe 0.00 0.00 0.00", "Si 2.22 0.79 -0.21", "Si 0.05 -2.39 -0.12", "Si -1.09 0.73 -2.01", "Si -1.16 0.77 2.03", "Si 1.06 1.51 1.77", "Si -2.07 1.57 0.03", "Si -1.07 -1.56 1.87", "Si 2.26 -1.57 -0.16", "Si -1.06 -1.61 -2.05", "Si 1.06 1.63 -2.10", "Si -1.52 3.81 0.52", "Si 0.68 3.81 1.51"]}, "in_the_perfect_crystal": {"nearest_atoms": "10 Si at 2.41–2.80 Å", "host_atoms_that_moved_over_0.3_bonds": 0, "Lowdin_charge_e": 0.77, "moment_added_to_the_cell_muB": 3.0, "guest's_Hirshfeld_moment_muB": 2.46, "charge_correction_eV": 0.06, "atoms": ["Fe 0.00 0.00 0.00", "Si -0.09 -2.41 0.00", "Si -1.21 0.78 -1.94", "Si -1.20 0.78 1.95", "Si 2.29 0.83 0.00", "Si 2.18 -1.55 0.00", "Si 1.08 1.57 -1.91", "Si 1.08 1.57 1.91", "Si -1.19 -1.60 -1.95", "Si -1.19 -1.60 1.95", "Si -2.31 1.58 0.00"]}}, "run_times": ["r²SCAN relaxation of the host alone in the dipole's cell, with a search for lower electronic states, in our DFT code (576 atoms): 339 s on 32 vCPUs (AMD EPYC).", "a search of a defect's sites and shapes, with the learned potential PET-OMat, 2 runs (576 atoms): 214 to 342 s each on 16 vCPUs (AMD EPYC).", "r²SCAN relaxation of the defect in the dipole's cell, with a search for lower electronic states, in our DFT code, 23 runs (577 atoms): 646 to 2,386 s each on 32 vCPUs (AMD EPYC, Intel Xeon).", "relaxations with a learned potential, and not DFT, 14 runs (577 atoms): 6 to 23 s each on one shared H100.", "HSE06 single point of the defect in the dipole's cell, with a search for lower electronic states, in our DFT code, 3 runs (577 atoms): 92 to 149 s each on one H200.", "HSE06 single point of the host alone in the dipole's cell, with a search for lower electronic states, in our DFT code (576 atoms): 44 s on one H200.", "r²SCAN relaxation of carriers that the clean core traps, in the dipole's cell, with a search for lower electronic states, in our DFT code, 2 runs (576 atoms): 328 to 339 s each on 32 vCPUs (AMD EPYC).", "dielectric-dependent r²SCAN hybrid single point of the defect in the dipole's cell, with a search for lower electronic states, in our DFT code (577 atoms): 136 s on one H100.", "dielectric-dependent r²SCAN hybrid single point of the host alone in the dipole's cell, with a search for lower electronic states, in our DFT code (576 atoms): 54 s on one H200.", "r²SCAN relaxation of the host alone in the perfect supercell, with a search for lower electronic states, in our DFT code (576 atoms): 321 s on 32 vCPUs (AMD EPYC).", "r²SCAN relaxation of the defect in the perfect supercell, with a search for lower electronic states, in our DFT code, 5 runs (577 atoms): 716 to 1,216 s each on 32 vCPUs (AMD EPYC, Intel Xeon).", "HSE06 single point of the defect in the perfect supercell, with a search for lower electronic states, in our DFT code, 2 runs (577 atoms): 63 to 144 s each on one H200.", "HSE06 single point of the host alone in the perfect supercell, with a search for lower electronic states, in our DFT code (576 atoms): 47 s on one H100.", "dielectric-dependent r²SCAN hybrid single point of the defect in the perfect supercell, with a search for lower electronic states, in our DFT code (577 atoms): 138 s on one H200.", "dielectric-dependent r²SCAN hybrid single point of the host alone in the perfect supercell, with a search for lower electronic states, in our DFT code (576 atoms): 56 s on one H200.", "HSE06 single point of the defect in the dipole's cell, with a search for lower electronic states, in our DFT code (577 atoms): 69 s on one H100."]}